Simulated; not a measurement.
{"formula": "C20H18CoN6O10", "space_group": "P-1", "property": "Bader charges", "method": {"name": "r²SCAN+rVV10, with Bader's analysis of the density", "program": "our DFT code", "known_error": "In our tests on over 100 crystals, our DFT code's and VASP's mean charges of an element differed by 0.01 e in the median, and by about 0.3 e at most, in perchlorates, where our DFT code's match a calculation with all the electrons."}, "notes": ["Sites are numbered by element in the order of the structure's list, and are given only where an element's atoms differ by 0.05 e or more.", "A Bader charge is not an oxidation state: in a salt it's usually smaller, and in an alloy it also counts how the atoms share the space.", "Our own script averages the atoms' charges, and gives any maximum of the density on a bond between two like atoms of a non-metal or metalloid to those atoms.", "The remaining notes are on the crystal's structure and ground state.", "Without a U, the gap in r²SCAN+rVV10 of a compound with moments on an open d shell can be several times too narrow.", "r²SCAN+rVV10 can choose the wrong magnetic order, or give one to a crystal that really has none."], "caution": "The crystal's structure or ground state is in some doubt; see the notes after the results.", "values": {"mean_charges_e": {"Co": 1.42, "C": 0.65, "O": -1.25, "N": -1.33, "H": 0.34}, "charges_of_unlike_sites_e": {"C1": 0.44, "C2": -0.01, "C3": 1.73, "C4": -0.01, "C5": 1.73, "C6": 0.44, "C7": -0.02, "C8": 0.56, "C9": 1.1, "C10": 0.55, "N1": -1.29, "N2": -1.36, "N3": -1.33, "H1": 0.11, "H2": 0.65, "H3": 0.1, "H4": 0.06, "H5": 0.65, "H6": 0.15, "H7": 0.56, "H8": 0.09, "H9": 0.64}, "mean_basin_volumes_Å3": {"Co": 9.4, "C": 8.7, "O": 16.6, "N": 13.7, "H": 4.2}}, "structure": {"cell": {"a": 4.886, "b": 6.464, "c": 17.189, "alpha": 86.38, "beta": 86.69, "gamma": 70.77}, "sites": [["Co", "1a", 0, 0, 0], ["C", "2i", 0.0766, 0.7336, 0.1421], ["C", "2i", 0.0787, 0.0308, 0.5303], ["C", "2i", 0.1011, 0.3523, 0.905], ["C", "2i", 0.125, 0.9148, 0.6023], ["C", "2i", 0.1514, 0.514, 0.2775], ["C", "2i", 0.1774, 0.6786, 0.217], ["C", "2i", 0.1902, 0.2047, 0.5183], ["C", "2i", 0.2785, 0.9735, 0.6571], ["C", "2i", 0.3126, 0.9494, 0.1657], ["C", "2i", 0.3406, 0.2519, 0.5768], ["O", "2i", -0.004, 0.6141, 0.7407], ["O", "2i", 0.1607, 0.2625, 0.9722], ["O", "2i", 0.1866, 0.5058, 0.8762], ["O", "2i", 0.2613, 0.4962, 0.3404], ["O", "2i", 0.3701, 0.7833, 0.9484], ["N", "2i", 0.1638, 0.9031, 0.1111], ["N", "2i", 0.3253, 0.8181, 0.2301], ["N", "2i", 0.3863, 0.1382, 0.6453], ["H", "2i", 0.0446, 0.7798, 0.6171], ["H", "2i", 0.0769, 0.5739, 0.7952], ["H", "2i", 0.1682, 0.3016, 0.4638], ["H", "2i", 0.3166, 0.8835, 0.7132], ["H", "2i", 0.3312, 0.6574, 0.9278], ["H", "2i", 0.4156, 0.074, 0.1586], ["H", "2i", 0.433, 0.8227, 0.2828], ["H", "2i", 0.4315, 0.3845, 0.5695], ["H", "2i", 0.4535, 0.2641, 0.0212]], "relaxed_in": "r²SCAN+rVV10", "starting_structure": "a measured one from the Crystallography Open Database"}, "ground_state": {"method": "r²SCAN+rVV10", "program": "our DFT code", "energy_above_hull_meV_per_atom": 166, "magnetic_order": "ferromagnetic", "kind_of_order_is_decided_in_this_method": false}, "notes_on_the_results": {"notes": ["The remaining notes are on the crystal's structure and ground state.", "The magnetic order is undecided, since the lowest states are too close to rank with confidence."]}, "run_times": {"this_property": ["Our DFT code, r²SCAN+rVV10 single point with Bader charges (55 atoms, 84 k-points, spin-polarised): 3.0 min on 16 vCPUs (Intel Xeon)."]}}